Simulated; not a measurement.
{"formula": "K4Si23", "space_group": "Pm-3n", "property": "relaxed structure and ground state", "method": {"name": "optB86b-vdW", "program": "VASP 6.6.1", "in_general": "The crystal is relaxed with density functional theory in VASP, a plane-wave PAW code, using optB86b-vdW, a nonlocal van der Waals functional, with spin. DFT starts from a learned potential's guess (PET-MAD or PET-OMat) where that lies near the starting structure, and from the starting structure too where the guess goes far. A few collinear magnetic orders are tried wherever a moment survives, and the relaxation keeps the starting symmetry unless such an order lowers it. All this is at 0 K, for perfectly ordered crystals, without zero-point energy, spin–orbit coupling or a Hubbard U. VASP gives the energies, forces and stresses, and our own optimiser moves the atoms and the cell, with the stress corrected for the finite cutoff."}, "structure": {"cell": {"a": 10.303}, "sites": [["K", "2a", 0, 0, 0], ["K", "6c", 0.25, 0, 0.5], ["Si", "6d", 0.25, 0.5, 0], ["Si", "16i", 0.1848, 0.1848, 0.1848], ["Si", "24k", 0, 0.1181, 0.3069]], "relaxed_in": "optB86b-vdW", "starting_structure": "a calculated one from the Materials Project", "before_relaxation": {"space_group": "Pm-3n", "cell": {"a": 10.285}, "sites": [["K", "2a", 0, 0, 0], ["K", "6c", 0.25, 0, 0.5], ["Si", "6d", 0.25, 0.5, 0], ["Si", "16i", 0.185, 0.185, 0.185], ["Si", "24k", 0, 0.1184, 0.3066]]}}, "values": {"volume_Å3_per_atom": 20.25, "density_g_per_cm3": 2.44, "formation_energy_eV_per_atom": -0.047, "band_gap_eV": 0.0, "magnetic_order": "none"}, "notes_on_the_results": {"notes": ["Relaxed K₄Si₂₃: space group Pm-3n, 54 atoms in the primitive cell, 20.25 Å³ per atom, 2.44 g/cm³", "Neighbours: K1 has 20 Si (8 at 3.30 and 12 at 3.39 Å). K2 has 24 Si at 3.47 to 3.98 Å. Si1 has 4 Si at 2.41 Å and 4 K at 3.64 Å. Si2 has 4 Si (1 at 2.33 and 3 at 2.38 Å) and 4 K (1 at 3.30 and 3 at 3.82 Å) [12 more Si at 3.81 to 3.87 Å]. Si3 has 4 Si (2 at 2.38, 1 at 2.41 and 1 at 2.43 Å) and 4 K (1 at 3.39, 2 at 3.47 and 1 at 3.98 Å) [10 more Si at 3.83 to 3.91 Å].", "Formation energy: −0.047 eV per atom, from bcc K (space group Im-3m) and Si (space group Fd-3m).", "Magnetism: no moments survive from a start with parallel spins.", "Band gap (optB86b-vdW): none, so it is a metal. Its Fermi level lies about 0.6 eV above a gap of about 1.1 eV, with 8 electrons between them for every 54 atoms. The density of states at the Fermi level, averaged over about 0.1 eV, is 0.34 per eV per atom."]}, "run_times": {"this_calculation": ["The learned potential PET-MAD, first guess at the structure, which DFT may not use (54 atoms): 16 s on 4 vCPUs (Intel Xeon).", "VASP, optB86b-vdW single point, 2 runs (54 atoms): 2.1 min (4 k-points, spin-polarised, light settings) and 4.7 min (54 k-points) on 32 vCPUs (AMD EPYC).", "The learned potential PET-OMat, finite-difference Hessian to precondition DFT's relaxation (54 atoms): 11 s on 4 vCPUs (Intel Xeon).", "VASP, optB86b-vdW relaxation (54 atoms, 3×3×3 k-mesh, 3 steps): 7.0 min on 32 vCPUs (AMD EPYC).", "VASP, optB86b-vdW single point with band energies (54 atoms, 54 k-points, bands at 26 k-points): 9.7 min on 32 vCPUs (AMD EPYC).", "Together these used 13 vCPU-hours."]}}